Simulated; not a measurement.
{"formula": "AgIr(SO4)2", "space_group": "C2/m", "property": "point defect", "of": {"defect": "Ag on Ir's site"}, "method": {"name": "r²SCAN supercell at one k-point, searched from several starting structures in PBEsol, corrected for its size, and set against HSE06's band edges", "program": "VASP 6.6.1, with our DFT code for the band edges and the permittivity, and pydefect 0.10.1 for the correction"}, "notes": ["Charges from 0 to −4 were calculated, in a supercell of 96 atoms whose images lie 10.5 Å apart. There, at one mean-value k-point, away from Γ, VASP relaxed 15 defect structures with PBEsol, and then, with r²SCAN, the best at each charge that the defect held. A relaxation stops, often at its first step in the second functional, once it is predicted to gain under 4 meV more in the first or 8 meV in the second, and that gain is counted. One that runs out of steps may have up to 50 meV left. The size correction (after Kumagai and Oba) uses a static permittivity of 5.0 to 9.9 by axis.", "Each charge's spin was chosen at a k-point that splits degenerate levels, and in PBEsol unless another came close there, so a higher one may be the true one. Only the nearest neighbours are listed, so longer bonds may be left out.", "The remaining notes are on the crystal's structure and ground state.", "r²SCAN puts Cu's and Ag's filled d levels too high, so such a compound's gap is typically 0.8 to 1.5 eV too narrow, and can close."], "caution": "Some of these results are doubtful; see the notes after them.", "structure": {"cell": {"a": 7.971, "b": 5.164, "c": 7.334, "beta": 93.21}, "sites": [["Ag", "2a", 0, 0, 0], ["Ir", "2c", 0, 0, 0.5], ["S", "4i", 0.3666, 0, 0.7143], ["O", "4i", 0.2544, 0, 0.5464], ["O", "4i", 0.2884, 0, 0.8865], ["O", "8j", 0.0209, 0.2643, 0.2932]], "relaxed_in": "r²SCAN", "starting_structure": "a calculated one, made by putting other elements into a structure from the Materials Project or the Crystallography Open Database and relaxing it with the learned potential PET-OMat"}, "values": {"stable_charges": null, "transition_levels": null, "formation_energy_with_fermi_level_at_valence_band_top_eV": null, "formation_energy_with_fermi_level_in_mid_gap_eV": null}, "ground_state": {"method": "r²SCAN", "program": "our DFT code", "energy_above_hull_meV_per_atom": 0, "magnetic_order": "none"}, "notes_on_the_results": {"notes": ["The band edges are HSE06's, by our DFT code, 3.6 eV apart. Aligned by the mean electrostatic potential, HSE06's valence-band top lies 0.92 eV below r²SCAN's, and its conduction-band bottom 0.59 eV above r²SCAN's, whose gap is 2.11 eV with the supercell's settings. These values leave out spin–orbit coupling, which hardly changes the ground state's gap. Unless it is said below, a deep level stays put while those edges move, so its depth changes by that edge's shift.", "The defect's levels aren't settled, since at a charge of −4 a run didn't finish or didn't settle.", "The study goes on without counting those runs of the defect, so none of the numbers below is settled. That leaves no calculated state at a charge of −4, though one there may be stable. It may lie far lower, so any formation energy below may be far too high, and any charge beyond those that were calculated is a guess. As the Fermi level rises through the gap, the defect's charge goes from 0 to −1, then −2, then −3. (0/−1) isn't settled: at a charge of 0, a further hole may well be held like the one before it, but this method can't show by how much. (−1/−2) lies 2.21 eV above the valence-band top and 1.42 eV below the conduction-band bottom: its hole traps itself on a single Ag (one with 6 O neighbours). That comes from the closed shell's own orbital, counted from the band edge, which avoids the self-interaction that spreads such a carrier. This level moves with that edge, so HSE06's shift is no part of its depth. (−2/−3) lies 3.20 eV above the valence-band top and 0.43 eV below the conduction-band bottom. It isn't known whether the defect can turn positive.", "At a charge of −2, it has 6 O at 2.23 to 2.42 Å, where Ir had 6 O at 2.05 Å. At a charge of −3, with one unpaired electron and 85% of the atoms' spin on one Ir, it has 6 O at 2.22 to 2.51 Å, where Ir had 6 O at 2.05 Å. At a charge of −1 the defect has the trapped hole. 77% of its orbital is on one Ag. The Ag's 6 bonds to O, of 2.23 to 2.42 Å, shorten by between 0.05 and 0.11 Å.", "Formation energy, not settled: −0.65 eV with the Fermi level in mid-gap (0.91 eV or less at the valence-band top and −4.31 eV at the conduction-band bottom), under the conditions of growth that favour the defect most, with chemical potentials, counted from the elements at 0 K, of −0.72 eV for Ag and −0.65 eV for Ir, in equilibrium with O₂ gas at 1000 K and 1 bar and solid Ag₂S₂O₇ from the Materials Project. Under the conditions that favour it least, it costs 0.34 eV more. Where the energy is below zero, the defect would form until it had moved the Fermi level.", "At a charge of −1 the defect can capture an electron from the conduction-band bottom, which frees 1.42 eV. Its luminescence isn't settled, since its levels aren't, so these numbers are only for information. The atoms then move, by 2.2 amu^½ Å in mass-weighted distance, and give 0.55 eV to phonons, so the emission peaks at 0.87 eV. Of that relaxation, 0.21 eV is the correction for the cell's size, mostly for the ions' polarisation beyond it. The motion and its forces are only those within the cell. By the forces that set off that motion, the phonons' mean energy is 83 meV, and so the Huang–Rhys factor is 6.7. That makes the band 0.50 eV wide at half its height in the cold, and 0.52 eV at 300 K. The two states' parabolas cross 0.34 eV up, which is the classical barrier to capture without light. Any error in HSE06's gap passes into these energies.", "At a charge of −4 at least one starting structure didn't settle, or rearranged the whole cell, and is left out. Where Ag has a partly filled d or f shell, its levels are less sure, since r²SCAN misplaces such a shell."], "on_the_method": {"known_error": "This sort of defect wasn't checked systematically, but donors' levels deeper than 0.1 eV were 0.4 eV from measured ones on average, and anion vacancies' 0.6 eV; formation energies were 0.5 eV off for Schottky and Frenkel pairs, nearly all in halides, and a like calculation of neutral oxygen vacancies was 0.8 eV off."}}, "run_times": {"this_property": ["Our DFT code, r²SCAN single point (12 atoms, 64 k-points): 7 s on 4 vCPUs (Intel Xeon 6975P-C).", "Our DFT code, HSE06 single point with band energies (12 atoms, 64 k-points, bands at 3 k-points): 55 s on 16 vCPUs (Intel Xeon).", "Our DFT code, r²SCAN single point with band energies (12 atoms, 147 k-points, bands at 4 k-points): 7 s on 4 vCPUs (AMD EPYC 9R45).", "Our DFT code, r²SCAN DFPT Γ-point phonons, permittivity and Born charges with their ground state (12 atoms, 96 k-points, further k-points of its own for the field's response): 40 s on 16 vCPUs (AMD EPYC).", "pydefect, finite-size charge corrections, 21 runs: 2 to 4 s each on 4 vCPUs, summing to 57 s.", "Its runs, timed or not, include those on the perfect crystal, and any on an element, but not those behind its hull of competing phases."]}}